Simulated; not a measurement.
{"formula": "BN", "space_group": "P6_3/mmc", "property": "band gap's change with temperature", "method": {"name": "the non-adiabatic theory of Allen, Heine and Cardona, with r²SCAN's electrons and harmonic phonons from displaced atoms in a supercell", "program": "VASP 6.6.1, with our DFT code for the Born charges, the electronic permittivity and the expansion's effect on the gap; UPET 0.3.1 for the learned potentials; phonopy 4.13.0 to test the phonons; and our own scripts for the force constants, the longest polar waves, Fröhlich's estimate and the expansion", "known_error": "In our tests on tetrahedral group IV, III–V and II–VI semiconductors, 12 slopes near 300 K were typically 12% off measurement, mostly too gentle, and 15 zero-point shifts 40% off (most against the values in Miglio et al., arXiv:2011.12765), mostly too large in size, but other crystals may err far more: in LiH the method missed nearly all of the gap's measured fall from 0 to 300 K."}, "notes": ["The thermal expansion is by the quasi-harmonic approximation to first order, in the learned potential PET-OMAD, on a structure that the potential relaxed and DFT didn't. Its strains are put on the cell that is given, and DFT gives their effect on the gap.", "That expansion may be far off, as the learned potential that gives it has no dispersion, which layers, chains and molecules need.", "The phonons were calculated in one supercell, of 96 atoms and with one wave vector for its electrons, and interpolated to a mesh of 48×48×18, with a correction for longer polar waves.", "Each shift, and each change of the cell, is from the static crystal, whose atoms are at rest. A band edge's shift is positive upward in energy. The edges' wave vectors are the ground state's, and a real or warm crystal may order its valleys otherwise. Excitons, spin–orbit coupling and the phonons' anharmonicity are left out.", "The vibrations are calculated without rVV10, in the cell that was relaxed with it.", "In our tests on layered HfS₂ and MoSe₂, the gap's fall from 0 to 300 K at a fixed lattice was a fifth and a half of the measured one (PMC9502516 and PMC8978178), and the expansion made both misses larger.", "Fröhlich's binding, αħω, is what the field of the polar phonons alone would give a carrier at its band edge, and is only for comparison. Its mass is the square of the mean of √m over directions and over the edge's bands, a polar phonon's energy from the edge.", "A band edge's k is in the reciprocal vectors of the cell that is given.", "The remaining notes are on the crystal's structure and ground state.", "The gap in r²SCAN+rVV10 is typically 20 to 30% too narrow, by our tests."], "caution": "Some of these results are doubtful; see the notes after them.", "structure": {"cell": {"a": 2.501, "c": 6.525}, "sites": [["B", "2c", "1/3", "2/3", 0.25], ["N", "2d", "1/3", "2/3", 0.75]], "relaxed_in": "r²SCAN+rVV10", "starting_structure": "a measured one from the Crystallography Open Database"}, "values": {"slope_at_300_K_meV_per_K": null, "zero_point_shift_meV": null, "shift_at_300_K_meV": null}, "ground_state": {"method": "r²SCAN+rVV10", "program": "our DFT code", "energy_above_hull_meV_per_atom": 0, "band_gap_eV": 4.72, "magnetic_order": "none"}, "notes_on_the_results": {"notes": ["No value is given.", "In r²SCAN a phonon branch is imaginary or nearly so between the wave vectors that were calculated.", "Either the crystal is close to a distortion or the interpolation fails, and harmonic averages can't be trusted.", "The run's numbers follow all the same, and may be far off.", "At a fixed lattice, zero-point motion moves the valence edge (at a point near k = (0.3, 0.3, 0)) by +164 meV and the conduction edge (at M) by −136, and so the gap by −300.", "At 300 K these are +174, −143 and −317 meV.", "For comparison, the long-range field of polar phonons alone would bind a hole by 151 meV (α = 0.86, with ⟨√m⟩² = 2.1 electron masses), and an electron by 97 meV (α = 0.57, with ⟨√m⟩² = 0.91 electron masses).", "That is Fröhlich's αħω, with ε∞ = 3.9, ε₀ = 5.3 and a mean polar phonon of 176 meV.", "The phonons' mean energy is 104 meV.", "The atoms' root mean square displacements along one axis at 0 and 300 K are, in pm: B 5.2 and 8.5; N 5.3 and 9.0.", "The expansion changes the volume by +0.76% at 0 K and +0.77% at 300 K, by which temperature it has changed a by +0.26% and c by +0.25%.", "That would move the gap by −13 meV at 0 K and −9 meV at 300 K, with a slope of +0.016 meV/K.", "At a fixed lattice, the gap changes by −0.105 meV/K near 300 K.", "With that expansion, which is itself unsure, the gap's shifts at 0 and 300 K would be −314 and −326 meV, with a slope of −0.089 meV/K.", "None of these shifts is settled.", "Halving that mesh moves the shifts at 0 and 300 K by 2 and 4 meV, and the slope by 0.01 meV/K.", "In VASP's runs for the vibrations, the gap between the wave vectors of the ground state's edges is 4.80 eV before any shift.", "The modes that slide and bend the layers are therefore rough, and so is the slope, which they feed."]}, "run_times": {"this_property": ["Our DFT code, r²SCAN single point (4 atoms, 324 k-points): 1 s on 4 vCPUs (AMD EPYC).", "Our DFT code, r²SCAN DFPT permittivity and Born charges with their ground state (4 atoms, 324 k-points, 400-point k-mesh for the field's response in a reduced basis): 14 s on 4 vCPUs (AMD EPYC).", "The learned potential PET-OMAD, relaxation, and quasi-harmonic phonons in supercells (4-atom unit cell): 38 s on 4 vCPUs (AMD EPYC).", "Our DFT code, r²SCAN+rVV10 single point, 4 runs (4 atoms, 1,350 k-points): 2 to 3 s each on 4 vCPUs (AMD EPYC), summing to 9 s.", "Our DFT code, r²SCAN+rVV10 single point with band energies, 6 runs (4 atoms, 324 k-points): from 2 s to 3 s (both of those: bands at 74 k-points) on 4 vCPUs, summing to 15 s."]}}